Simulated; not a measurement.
{"formula": "BaPd2SnAs", "space_group": "P4/nmm", "property": "optical response and colour of a metal", "method": {"name": "r²SCAN", "program": "dft", "known_error": "In our tests on 21 metals, its reflectance near 633 nm missed the measured one by 4 percentage points in the median, but by 19 to 28 in copper, TiN and AuAl₂, and in an earlier test by 38 in VN."}, "notes": ["The spectrum is that of independent particles, without local fields or spin–orbit coupling. The free electrons' damping isn't calculated, but taken as 0.1 eV. The transitions between bands are smeared by 0.1 eV, and their lifetimes, which would smooth peaks and dips, are left out.", "A reflectance is a flat surface's at normal incidence, and the colour is that of its mirror reflection in daylight. They and ε are means over polarisations. The film is free-standing and has that mean ε, and the sunlight is AM1.5G. The sphere is far smaller than the wavelength, and a value for a range is a mean over photon energy. The dip is the lowest clear local minimum from 390 to 750 nm, and its place is only rough.", "The lowest plasmon is taken as the first energy at which ε₁ rises through zero with an ε₂ under 2, or under 5 if that zero is sharp. The strongest peak of energy loss can lie far higher. Over 8 eV ε₁ often grazes zero, so the plasmon can be many eV wide, and another zero could have counted. Its energy hasn't been tested against measurement."], "structure": {"origin_choice": 2, "cell": {"a": 4.565, "c": 10.797}, "sites": [["Ba", "2c", 0.25, 0.25, 0.2326], ["Pd", "2a", 0.75, 0.25, 0], ["Pd", "2c", 0.25, 0.25, 0.6413], ["Sn", "2b", 0.75, 0.25, 0.5], ["As", "2c", 0.25, 0.25, 0.8817]], "relaxed_in": "r²SCAN", "starting_structure": "a calculated one from the Open Quantum Materials Database"}, "values": {"unscreened_plasma_energy_of_free_electrons_eV": 4.57, "least_unscreened_plasma_energy_over_polarisations_eV": 3.7, "polarisation_of_plasmon_and_onset": "across c", "lowest_plasmon_eV": 12.3, "interband_onset_eV": null, "reflectance_percent": {"450 nm": 25, "550 nm": 57, "633 nm": 62, "650 nm": 61}, "permittivity_at_633_nm": {"ε1": -6.9, "ε2": 10}, "dip_in_reflectance": {"wavelength_nm": 470, "reflectance_percent": 24}, "interband_ε2": {"0.5 eV": 42, "0.75 eV": 35, "1 eV": 25, "1.25 eV": 17, "1.5 eV": 16, "2 eV": 9.3, "3 eV": 6.2, "5 eV": 7.0}, "plasmonic_quality_−ε1/ε2_at_633_nm": 0.67, "colour_CIELAB": {"L*": 78, "a*": 2, "b*": 35, "C*": 35}, "sunlight_absorbed_by_an_opaque_piece_percent": 41, "daylight_through_a_10_nm_film_percent": 54, "width_of_hyperbolic_range_eV": 0.0, "absorption_of_a_small_sphere_in_water_um2_per_um3": {"400 to 700 nm": 30, "700 to 1350 nm": 6.9}, "mean_interband_ε2_from_800_to_2500_nm": 26}, "ground_state": {"method": "r²SCAN", "program": "dft", "energy_above_hull_meV_per_atom": 43, "magnetic_order": "none"}, "notes_on_the_results": {"notes": ["The free electrons' plasma energy is 4.57 eV (4.9 across c and 3.7 along c). The plasmon is given for light polarised across c, where the crystal conducts best. That polarisation's ε₁ first rises through zero at 2.60 eV, but with an ε₂ of 4.8 that is too damped to count as a plasmon. With such a loss a zero counts only if its width is under a fifth of its energy, and this one's width is 0.80 eV. The lowest zero that is sharp, or has little loss, is the plasmon at 12.30 eV. By axis, the lowest plasmons are: none under 8 eV (a zero at 2.60 eV is too damped) across c and 2.42 eV along c.", "Up to 8 eV, the mean ε₂ of the transitions between bands has local peaks of 7.9 at 3.4 eV and 6.2 at 7.4 eV. For light polarised across c, the ε₂ of the transitions between bands is already over 1 at 0.3 eV, the lowest energy that is looked at, so no onset is given. A clear window, in which it stays under 1 just above the plasmon, is looked for only where the plasmon lies under 5 eV.", "At 633 nm, depending on the polarisation, it reflects 60% across c and 67% along c, a contrast of 7 points.", "Between 0.5 and 5 eV, a small sphere of it in water absorbs with its most prominent peak at 2.28 eV, where its cross-section for each volume is 52 μm² per μm³ and ε is −2.2 + 2.4i for the polarisation that absorbs most. The sphere's plasmon needs ε₁ near −3.5 and a small ε₂.", "From 5.17 eV to 6.28 eV, ε₁ is negative for one polarisation and positive for another, and that is the widest of several such stretches. But to count as hyperbolic it has to be larger in size than ε₂ in both, and no such range is 0.05 eV wide. Within that stretch it comes nearest at 6.00 eV, where ε is 1.1 + 5.6i across c and −1.3 + 4.6i along c."]}, "run_times": {"this_property": ["r²SCAN single point with independent-particle optics (10 atoms, 256 k-points, 128-point k-mesh for the optics, 172 bands, k·p interpolation between the k-points): 93 s on 4 vCPUs (AMD EPYC)."]}}